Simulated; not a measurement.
{"material": "amorphous SiO₂/largely crystalline HfO₂ with an oxide layer of 75% Ti and 25% Ge", "family": "dipole layers between amorphous silica and largely crystalline hafnia", "design": {"dopant": "Ti", "codopant": "Ge", "share": 25}, "added_cations_1e14_per_cm2": {"Ge": 1.81, "Ti": 5.44}, "method": "Learned potentials made this structure. NEP89 quenched the two films, and PET-MAD relaxed them, and then, with every mass set to 25 u, melted the middle of the stack at 5000 K, held it at 3200 K for 4.5 ps, cooled it to 1400 K in 9 ps and then to 100 K, and relaxed it. r²SCAN at 500 eV (PAW, Γ point, dipole correction) then relaxed it for up to 12 steps, towards 0.12 eV/Å. Atoms tagged 0 stayed where the potentials put them, and those tagged 2 moved as one body. The undoped stacks' and crystalline oxides' values were calculated beforehand in the DFT code, with the same PAW files. A threshold shift is the vacuum step of a blank, which is the same stack with a layer of HfO₂, less this stack's.", "check_against_measurements": "This method missed its check: for six elements, differences between mean shifts were 0.32 V off, where 0.25 was allowed and predicting no change gives 0.44. That supports a large change's direction, and not its size. The other quantities are unchecked. No measured shift was compared for Ge. Measured with Ti alone, in other stacks: about +0.25 V for 1 nm of its oxide (Maeng et al., Applied Physics Letters 96, 082905, 2010).", "limits": "There is no silicon channel, gate metal or fixed charge, and the layer was put at the interface by hand. The potentials have no explicit long-range electrostatics. PET-MAD's energies favour large dipoles more than r²SCAN's do, so it probably exaggerates differences between layers. The slab's free faces can set its gap. The melt's height is fixed by an assumed volume for each oxide, which the added thickness mostly repeats.", "note": "This is one small glass. Its step scatters from glass to glass by 0.6 to 1.2 V, depending on the layer, so only the mean of many is a prediction. A state's shares are as the DFT code divides it among the atoms, and another division would give other shares.", "zero_of_the_shifts": "The blank only adds HfO₂ to HfO₂, which should shift nothing, yet its vacuum step lies 0.26 ± 0.05 V from that of the stack with no layer, for an unknown cause. So the zero of these shifts is unsure by about that much, and those from the blank were mostly more negative than the measured ones. This layer's mean shift is negative from the blank and positive from the stack with no layer, so the calculation doesn't show which way it moves a threshold.", "threshold_shift_of_all_cells_V": {"mean": -0.078, "standard_error": 0.054, "cells": 124, "mean_from_the_stack_with_no_layer": 0.187}, "r2SCAN": {"vacuum_step_hafnia_less_silica_eV": -1.0, "slab_gap_eV": 2.811, "highest_filled_state_shares": {"O": 0.93, "Si": 0.07, "Hf": 0.0, "Ti": 0.0, "Ge": 0.0}, "lowest_empty_state_shares": {"O": 0.18, "Si": 0.01, "Hf": 0.01, "Ti": 0.8, "Ge": 0.0}, "threshold_shift_V": -0.494, "largest_force_left_eV_per_angstrom": 0.112, "dopants": {"Ge": {"effective_coordination_number": 4.27, "oxygen_bond_angstrom": 1.787, "share_of_its_oxygens_on_Si": 0.33, "share_of_its_oxygens_on_Hf": 0.44}, "Ti": {"effective_coordination_number": 4.33, "oxygen_bond_angstrom": 1.874, "share_of_its_oxygens_on_Si": 0.27, "share_of_its_oxygens_on_Hf": 0.58}}, "Si_O_Si_bridges": 42, "oxygens_on_one_Si": 11, "O_O_bonds": 0}, "HSE06_on_that_structure": {"vacuum_step_hafnia_less_silica_eV": -1.09, "slab_gap_eV": 4.117}, "structure_from_the_learned_potentials": {"cell_angstrom": [10.5, 10.5, 29.0], "elements": "O Si Si O O Si Si O O Si O O Si O O O O O Si O O O O O O O O O Si O O Si O O O Si Si O O O Si O O O Si O O Si O O Si Si Si O Si O O O O Si O O Si Si Si O Si Si O O O O Hf Hf O Hf Hf O O O Hf Hf O O O O O O O O O O Hf O O O Hf Hf Hf O O O O O O Hf O Hf O O O O O O O O O Hf Hf Hf O O O Hf O O O Hf O O Hf Hf Hf O O Hf O O Hf O O Hf O Hf Ti Ti O O O O Ge O O O Ti O O O Ge Ti O O O O O Ti O Ti", "tags": "100010111110100100110000101010101110111100001000010111000110101000100110121112112212122212122221121221112221121211222221211111121211212222111122111111111111111111111111", "positions_angstrom": [[10.072, 0.037, 9.963], [2.773, 7.508, 6.041], [5.548, 6.995, 6.845], [3.584, 1.217, 7.786], [3.216, 2.584, 12.14], [3.217, 6.475, 8.551], [0.102, 4.805, 10.435], [1.749, 4.075, 15.919], [4.818, 9.663, 9.067], [5.133, 10.249, 14.719], [8.295, 2.555, 9.04], [2.497, 7.604, 7.64], [3.418, 2.066, 13.676], [8.548, 8.969, 5.883], [0.393, 4.509, 6.62], [4.387, 3.082, 14.507], [6.854, 7.806, 7.357], [10.115, 5.268, 8.983], [4.721, 0.642, 8.765], [6.237, 4.912, 16.347], [9.142, 8.653, 8.453], [6.147, 5.694, 6.083], [2.276, 0.732, 5.654], [8.913, 0.657, 7.42], [1.422, 3.863, 10.591], [10.33, 0.14, 5.276], [1.921, 2.013, 14.349], [8.212, 4.478, 7.327], [1.53, 2.439, 15.886], [4.796, 1.503, 5.504], [9.272, 4.166, 11.085], [2.027, 4.667, 6.573], [2.874, 6.73, 10.084], [8.551, 9.843, 12.131], [5.227, 1.887, 9.665], [0.05, 9.358, 8.874], [5.402, 3.505, 9.538], [6.337, 9.463, 13.954], [4.203, 0.634, 13.696], [1.979, 7.732, 12.285], [6.69, 4.342, 6.784], [7.545, 0.778, 5.16], [4.416, 7.71, 5.889], [2.776, 3.269, 6.164], [8.712, 0.284, 10.858], [5.593, 3.934, 7.926], [2.401, 5.958, 5.605], [9.656, 5.201, 7.435], [9.346, 6.672, 6.824], [8.475, 1.794, 11.462], [8.824, 0.057, 5.888], [2.899, 3.936, 11.31], [1.562, 7.371, 10.765], [0.976, 8.468, 9.811], [1.202, 10.078, 5.981], [2.55, 5.073, 8.061], [4.798, 6.534, 8.205], [0.466, 6.217, 11.118], [4.074, 4.157, 10.195], [6.364, 1.635, 5.917], [6.685, 3.831, 10.512], [6.475, 1.238, 7.499], [8.152, 3.114, 10.579], [3.366, 1.736, 6.27], [7.773, 1.135, 8.482], [0.888, 9.844, 7.571], [2.022, 6.318, 13.09], [8.456, 7.984, 7.149], [6.737, 3.186, 5.672], [2.895, 5.182, 12.358], [7.532, 0.137, 9.709], [1.851, 8.677, 5.388], [4.705, 3.256, 19.687], [4.568, 2.162, 23.414], [9.664, 7.28, 20.104], [8.114, 3.182, 19.733], [1.131, 8.542, 19.508], [2.816, 1.013, 23.839], [4.661, 10.215, 18.3], [10.431, 9.2, 17.808], [2.814, 10.079, 22.311], [6.32, 10.078, 22.309], [9.568, 4.678, 20.278], [4.567, 3.414, 21.833], [6.46, 4.605, 20.029], [6.319, 8.705, 23.779], [9.817, 8.704, 23.791], [8.078, 8.666, 21.828], [5.15, 6.747, 14.664], [2.815, 6.266, 23.84], [6.365, 9.827, 20.134], [4.567, 0.69, 22.024], [9.815, 4.824, 22.315], [8.067, 5.942, 22.02], [6.318, 1.013, 23.838], [2.824, 9.78, 20.226], [7.986, 8.422, 19.734], [4.567, 7.412, 23.411], [2.516, 5.596, 18.685], [1.059, 8.666, 21.828], [8.069, 3.416, 21.831], [1.138, 0.887, 18.846], [6.22, 7.316, 19.75], [6.412, 1.984, 20.018], [1.066, 0.693, 22.022], [2.814, 4.825, 22.318], [4.566, 5.94, 22.025], [1.309, 2.756, 19.84], [0.795, 6.749, 18.45], [6.318, 3.454, 23.786], [3.21, 1.931, 19.508], [8.069, 0.693, 22.019], [0.66, 5.585, 13.72], [9.701, 9.86, 20.147], [1.066, 3.415, 21.835], [2.813, 8.705, 23.779], [6.317, 6.264, 23.838], [8.069, 2.16, 23.413], [6.317, 4.826, 22.315], [5.737, 2.783, 15.906], [4.568, 8.665, 21.828], [8.999, 9.584, 15.118], [2.913, 7.224, 19.793], [6.402, 0.664, 18.455], [5.396, 2.464, 17.833], [2.842, 4.318, 20.275], [9.823, 2.1, 19.917], [8.068, 7.412, 23.411], [4.468, 4.888, 18.433], [9.813, 3.452, 23.789], [9.722, 0.54, 18.481], [4.472, 8.586, 19.58], [1.064, 7.413, 23.412], [7.925, 9.706, 18.03], [9.814, 6.26, 23.84], [9.817, 10.074, 22.313], [9.817, 1.009, 23.84], [1.064, 5.941, 22.024], [6.29, 5.835, 18.321], [8.364, 4.438, 18.08], [7.644, 2.738, 15.454], [9.176, 8.278, 16.591], [2.817, 3.455, 23.79], [1.066, 2.159, 23.417], [9.741, 5.852, 18.913], [9.272, 6.043, 14.172], [2.672, 6.321, 16.802], [0.001, 2.091, 16.463], [7.629, 5.2, 13.747], [2.413, 9.138, 17.935], [6.63, 5.932, 14.965], [2.597, 6.725, 14.548], [9.556, 4.627, 15.582], [0.935, 4.231, 18.56], [2.851, 0.378, 18.192], [8.243, 6.993, 18.071], [4.121, 9.183, 15.439], [8.159, 1.824, 18.019], [1.393, 5.782, 15.601], [8.963, 3.283, 16.504], [5.015, 7.374, 17.524], [7.846, 7.185, 15.338], [10.484, 6.926, 15.782], [2.605, 1.59, 16.777], [9.082, 7.475, 13.142], [8.11, 8.999, 13.671], [5.756, 0.739, 15.873], [4.039, 7.459, 15.925]]}, "structure_after_r2SCAN": {"cell_angstrom": [10.5, 10.5, 29.0], "elements": "O Si Si O O Si Si O O Si O O Si O O O O O Si O O O O O O O O O Si O O Si O O O Si Si O O O Si O O O Si O O Si O O Si Si Si O Si O O O O Si O O Si Si Si O Si Si O O O O Hf Hf O Hf Hf O O O Hf Hf O O O O O O O O O O Hf O O O Hf Hf Hf O O O O O O Hf O Hf O O O O O O O O O Hf Hf Hf O O O Hf O O O Hf O O Hf Hf Hf O O Hf O O Hf O O Hf O Hf Ti Ti O O O O Ge O O O Ti O O O Ge Ti O O O O O Ti O Ti", "tags": "100010111110100100110000101010101110111100001000010111000110101000100110121112112212122212122221121221112221121211222221211111121211212222111122111111111111111111111111", "positions_angstrom": [[10.09, 0.071, 9.926], [2.773, 7.508, 6.041], [5.548, 6.995, 6.845], [3.584, 1.217, 7.786], [3.284, 2.622, 12.229], [3.217, 6.475, 8.551], [0.118, 4.813, 10.442], [1.921, 4.112, 15.974], [4.819, 9.666, 9.064], [5.241, 10.218, 14.717], [8.304, 2.55, 9.042], [2.497, 7.604, 7.64], [3.556, 2.061, 13.748], [8.548, 8.969, 5.883], [0.393, 4.509, 6.62], [4.564, 3.03, 14.593], [6.854, 7.806, 7.357], [10.115, 5.268, 8.983], [4.703, 0.648, 8.786], [6.4, 4.825, 16.529], [9.142, 8.653, 8.453], [6.147, 5.694, 6.083], [2.276, 0.732, 5.654], [8.913, 0.657, 7.42], [1.455, 3.892, 10.645], [10.33, 0.14, 5.276], [2.088, 1.992, 14.478], [8.212, 4.478, 7.327], [1.729, 2.47, 16.006], [4.796, 1.503, 5.504], [9.298, 4.142, 11.076], [2.027, 4.667, 6.573], [2.848, 6.724, 10.082], [8.711, 9.856, 12.136], [5.218, 1.896, 9.671], [0.05, 9.358, 8.874], [5.404, 3.514, 9.544], [6.456, 9.43, 13.961], [4.294, 0.598, 13.702], [1.996, 7.724, 12.313], [6.69, 4.342, 6.784], [7.545, 0.778, 5.16], [4.416, 7.71, 5.889], [2.776, 3.269, 6.164], [8.748, 0.295, 10.852], [5.593, 3.934, 7.926], [2.401, 5.958, 5.605], [9.656, 5.201, 7.435], [9.346, 6.672, 6.824], [8.462, 1.791, 11.463], [8.824, 0.057, 5.888], [2.939, 3.953, 11.368], [1.549, 7.366, 10.797], [0.953, 8.465, 9.839], [1.202, 10.078, 5.981], [2.55, 5.073, 8.061], [4.798, 6.534, 8.205], [0.435, 6.23, 11.133], [4.087, 4.164, 10.22], [6.364, 1.635, 5.917], [6.696, 3.833, 10.504], [6.475, 1.238, 7.499], [8.161, 3.114, 10.578], [3.366, 1.736, 6.27], [7.773, 1.135, 8.482], [0.888, 9.844, 7.571], [2.125, 6.353, 13.17], [8.456, 7.984, 7.149], [6.737, 3.186, 5.672], [2.955, 5.215, 12.394], [7.549, 0.136, 9.718], [1.851, 8.677, 5.388], [4.94, 3.206, 19.855], [4.815, 2.097, 23.592], [9.921, 7.251, 20.296], [8.366, 3.14, 19.911], [1.371, 8.481, 19.658], [3.064, 0.949, 24.016], [4.902, 10.179, 18.474], [10.622, 9.126, 17.986], [3.062, 10.015, 22.489], [6.567, 10.013, 22.487], [9.852, 4.618, 20.436], [4.814, 3.35, 22.01], [6.699, 4.56, 20.187], [6.567, 8.64, 23.957], [10.065, 8.639, 23.968], [8.325, 8.602, 22.005], [5.333, 6.676, 14.83], [3.062, 6.201, 24.017], [6.614, 9.783, 20.328], [4.815, 0.626, 22.201], [10.062, 4.759, 22.493], [8.314, 5.878, 22.197], [6.565, 0.948, 24.015], [3.05, 9.712, 20.391], [8.218, 8.375, 19.914], [4.814, 7.348, 23.589], [2.763, 5.52, 18.807], [1.306, 8.602, 22.005], [8.317, 3.352, 22.008], [1.371, 0.877, 18.95], [6.436, 7.279, 19.901], [6.644, 1.956, 20.225], [1.313, 0.629, 22.2], [3.061, 4.761, 22.495], [4.813, 5.875, 22.202], [1.554, 2.708, 20.008], [1.033, 6.669, 18.628], [6.566, 3.39, 23.963], [3.45, 1.871, 19.69], [8.316, 0.629, 22.197], [0.771, 5.626, 13.819], [9.947, 9.811, 20.329], [1.313, 3.35, 22.013], [3.06, 8.641, 23.957], [6.564, 6.2, 24.016], [8.316, 2.096, 23.591], [6.564, 4.762, 22.492], [5.873, 2.699, 16.048], [4.815, 8.6, 22.005], [9.076, 9.576, 15.266], [3.157, 7.178, 19.894], [6.64, 0.622, 18.696], [5.611, 2.369, 18.001], [3.083, 4.282, 20.44], [10.068, 2.042, 20.11], [8.316, 7.348, 23.588], [4.706, 4.834, 18.589], [10.06, 3.388, 23.967], [9.958, 0.488, 18.68], [4.697, 8.547, 19.756], [1.311, 7.349, 23.59], [8.136, 9.659, 18.208], [10.061, 6.196, 24.018], [10.064, 10.01, 22.491], [10.064, 0.945, 24.018], [1.312, 5.876, 22.202], [6.516, 5.795, 18.482], [8.601, 4.402, 18.252], [7.806, 2.672, 15.666], [9.325, 8.268, 16.732], [3.064, 3.39, 23.968], [1.313, 2.095, 23.595], [9.957, 5.844, 19.099], [9.41, 6.012, 14.361], [2.874, 6.316, 16.913], [0.208, 2.121, 16.576], [7.795, 5.158, 13.902], [2.614, 9.154, 18.067], [6.801, 5.845, 15.154], [2.752, 6.748, 14.611], [9.691, 4.63, 15.734], [1.247, 4.113, 18.668], [3.087, 0.379, 18.305], [8.473, 6.961, 18.299], [4.28, 9.148, 15.5], [8.39, 1.775, 18.23], [1.593, 5.827, 15.706], [9.146, 3.256, 16.662], [5.238, 7.344, 17.648], [8.026, 7.014, 15.677], [10.683, 6.945, 15.924], [2.83, 1.661, 16.918], [9.104, 7.5, 13.38], [8.261, 9.097, 13.726], [5.868, 0.713, 15.846], [4.251, 7.442, 16.07]]}, "run_times": ["melt and quench of 2 cells with the learned potential PET-MAD, 64 runs (168 atoms): 2,078 to 5,121 s each on 4 vCPUs (AMD EPYC, Intel Xeon).", "r²SCAN relaxation, 128 runs (168 atoms): 101 to 669 s each on 16 vCPUs (AMD EPYC, Intel Xeon).", "HSE06 single point, 4 runs (168 atoms): 376 to 597 s each on 16 vCPUs (AMD EPYC)."]}